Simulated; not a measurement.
{"property": "formation energy and charge levels of a defect in a 2D semiconductor or insulator", "host": "monolayer MoS₂ (2H) under 2% biaxial tension", "formula": "MoS2", "defect": "I on a site of S", "symbol": "I_S", "series": ["Atoms on a site of S, in monolayer MoS₂ under 2% biaxial tension, with what is put in changing", "I_S in monolayer MoS₂, with the biaxial strain changing"], "method": "Plane-wave PAW DFT in our DFT code, on a free-standing monolayer that repeats only in its plane, with no symmetry and no vibrations. r²SCAN+rVV10 made 62 rough relaxations in a cell of 48 sites at one k-point, from different sites, remade bonds, random moves and net spins, and from the lowest neutral shapes among 120 relaxations in a learned potential. The search had no starts from the learned potential PET-MAD. In 3,051 other cases its starts gave a neutral form over 0.1 eV (4% of a typical gap) below the other first starts' in 1.0%, and such a form of another defect in 2.4%. That test covered only neutral states. r²SCAN+rVV10 relaxed the lowest few at each charge in the main cell of 108 sites at Γ, and HSE06, which has no dispersion here, relaxed the lowest few of those, and each charge's shape at the next. r²SCAN+rVV10 also tried HSE06's lowest. rev-vdW-DF2 relaxed only r²SCAN+rVV10's lowest, or failing that HSE06's. Each of these three functionals has its own lattice, which is strained and held. Forces were brought under 0.025 eV/Å. The charges from −2 to +2 were tried. The screened hybrid is a single point on HSE06's structure. It is r²SCAN with a share of exact exchange that follows the sheet's calculated screening, from 6% at short range to 100% at long range. Spin–orbit coupling is only in the values that name it, which are single points with any moment along the normal. Each listed charge's lowest state in the main cell was tested by our DFT code's search for lower electronic states. A charged cell is corrected to a lone defect by our own form of the dielectric-slab correction (after Komsa and others, Phys. Rev. X 4, 031044), with r²SCAN+rVV10's static polarisabilities and the far atoms' potentials.", "lab_check_and_known_error": "This kind missed its lab check for levels, sites and ionisation energies, and passed it for the type of doping. The levels were measured by tunnelling in Mo and W dichalcogenides on substrates, while these sheets are free, and are themselves uncertain by 0.1 to 0.35 eV. With spin–orbit shifts added, HSE06's one-electron levels missed 21 measured depths by 0.30 eV on average (14% of the gap, against a mark of 10%), mostly by being shallower, and ordered 87% of clearly different pairs rightly. Its charge transition levels missed 12 by 0.29 eV (15%), the screened hybrid's by 0.27 (14%), and both ordered only 55% rightly. HSE06 had the measured type of doping in 24 of 26 cases, and the site, shape or spin in 10 of 14, some of them measured on thicker crystals, and two hosts' ionisation energies missed by 3% on average. Before doubtful measurements were set aside those were 25 of 29, 10 of 15 and, for three hosts, 6%. No formation energy was checked against a measurement. In r²SCAN+rVV10, and mostly in Mo and W dichalcogenides, a cell about twice as large moved formation energies and levels by 0.02 eV on average (under 1% of the mean energy or gap), though a shallow carrier's can move by 0.2. In that functional VASP repeated 49 formation energies to 0.02 eV on average (0.7% of their mean size), and 99 levels to under 0.01 eV (0.3% of the gap). In 59 cases from across this kind, a search with three times the starts found an HSE06 state that was over 0.1 eV lower (4% of a typical gap) at 10 of 195 charges, by up to 0.85 eV, though at none in a Mo or W dichalcogenide.", "definitions": "A defect counts as named while its guests stay near their sites and no other atom leaves its own by most of a bond. Other defects of the same atoms, such as swaps, weren't searched in full. Charge transition levels are thermodynamic, between the lowest shapes and spins found at each charge, and include the weakly screened energy of charging a sheet in vacuum. Of the band gaps, only the screened hybrid's and G₀W₀'s have that energy too, so a level just beyond another method's edge (a negative depth) can be inside a free sheet's gap. The screened hybrid's depths can be a few tenths of an eV too large, as its gap is mostly wider than G₀W₀'s and lacks spin–orbit coupling. A substrate or a dielectric would narrow the gap, and make donors and acceptors shallower. A carrier spreads over the cell if its mean weight on the outer half of the atoms is over 60% of that on all. A charge that is only such a carrier isn't counted, and a method that doesn't hold a charge has no value for its levels. A defect that is positive at mid-gap acts as a donor, and one that is negative as an acceptor, while a neutral one may still be a deep trap. There two charges are given where a level lies within 0.1 eV, and a neutral defect's spread carrier counts as given up. The screening length is 2π times the in-plane polarisability. One-electron levels are Kohn–Sham eigenvalues above that method's valence band, aligned by the far atoms with no charge correction. They're among the ten bands on either side of the last filled one, less those that spread over the cell. Without spin or spin–orbit coupling each holds two electrons. HSE06's solid reservoirs have r²SCAN+rVV10's cells, which are scaled to its own minimum unless they hold layers, chains or molecules. In a limit that is rich in one of the host's elements, the monolayer sets the other's, and no further compound is considered. A method in which the monolayer is unstable against its elements has no such limits. Heights count from the bent sheet, and nearest atoms are in Å from the defect's middle, with z along the normal. Moments are Hirshfeld's. A small v is a vacancy.", "notes": ["At the charge +2, r²SCAN+rVV10 didn't hold a further hole at the defect.", "At the charge -2, HSE06 didn't hold a further electron at the defect.", "In the screened hybrid the charge -1 is stable over less than 0.15 eV, which is within the method's error."], "host_values": {"lattice_constants_Å": {"HSE06": [3.213], "r²SCAN+rVV10": [3.236], "rev-vdW-DF2": [3.233]}, "bonds_in_HSE06_Å": {"Mo–S": [2.4]}, "band_gap_eV": {"HSE06": 1.75, "screened hybrid": 2.24, "r²SCAN+rVV10": 1.29, "rev-vdW-DF2": 1.31, "r²SCAN+rVV10 with spin–orbit coupling": 1.29}, "valence_band_from_the_vacuum_eV": {"HSE06": -6.28, "screened hybrid": -6.51, "r²SCAN+rVV10": -6.02, "rev-vdW-DF2": -6.06, "r²SCAN+rVV10 with spin–orbit coupling": -6.01}, "static_screening_length_in_r²SCAN+rVV10_Å": 43.9, "formation_energy_eV_per_formula_unit": {"HSE06": -2.88, "r²SCAN+rVV10": -2.74, "rev-vdW-DF2": -2.64}}, "formation_energy_when_neutral_eV": {"from solid I (Cmce) and α-S": {"HSE06": 2.1, "r²SCAN+rVV10": 2.12, "rev-vdW-DF2": 2.15}, "on the two limits": "They are lower bounds, since a guest's own compounds with the host's elements may form first, which can raise them by several eV.", "Mo-rich, with I from solid I (Cmce)": {"HSE06": 0.66, "r²SCAN+rVV10": 0.75, "rev-vdW-DF2": 0.83}, "S-rich, with I from solid I (Cmce)": {"HSE06": 2.1, "r²SCAN+rVV10": 2.12, "rev-vdW-DF2": 2.15}}, "charge_with_the_Fermi_level_at_mid_gap": {"HSE06": "+1", "screened hybrid": "+1", "r²SCAN+rVV10": "+1", "rev-vdW-DF2": "+1"}, "charges_stable_within_the_gap": {"HSE06": [1, 0], "screened hybrid": [1, 0, -1]}, "charge_transition_levels": [{"transition": "(+1/0)", "from_the_vacuum_eV": {"HSE06": -5.18, "screened hybrid": -5.18, "r²SCAN+rVV10": -5.21, "rev-vdW-DF2": -5.2, "r²SCAN+rVV10 with spin–orbit coupling": -5.21}, "above_the_valence_band_eV": {"HSE06": 1.1, "screened hybrid": 1.33, "r²SCAN+rVV10": 0.81, "rev-vdW-DF2": 0.86, "r²SCAN+rVV10 with spin–orbit coupling": 0.81}, "below_the_conduction_band_eV": {"HSE06": 0.65, "screened hybrid": 0.91, "r²SCAN+rVV10": 0.48, "rev-vdW-DF2": 0.45, "r²SCAN+rVV10 with spin–orbit coupling": 0.48}}, {"transition": "(0/-1)", "caution": "Some of these results are doubtful; see the notes after them.", "from_the_vacuum_eV": {"HSE06": -4.38, "screened hybrid": -4.38, "r²SCAN+rVV10": -4.48, "r²SCAN+rVV10 with spin–orbit coupling": -4.48}, "above_the_valence_band_eV": {"HSE06": 1.9, "screened hybrid": 2.13, "r²SCAN+rVV10": 1.53, "r²SCAN+rVV10 with spin–orbit coupling": 1.53}, "below_the_conduction_band_eV": {"HSE06": -0.15, "screened hybrid": 0.11, "r²SCAN+rVV10": -0.24, "r²SCAN+rVV10 with spin–orbit coupling": -0.24}, "notes_on_the_results": {"caution": ["The defect overlaps its images, so this value depends on the cell's size. In r²SCAN+rVV10 it moves by +0.13 eV from Γ to the zone's boundary."]}}], "agreement_of_the_methods": "HSE06, r²SCAN+rVV10 and rev-vdW-DF2 agree on the sign of the formation energy from the elements, and span 0.05 eV, or 2% of the largest. HSE06, screened hybrid, r²SCAN+rVV10 and rev-vdW-DF2 agree on its charge at mid-gap. From the vacuum, the 4 functionals' (+1/0) levels span 0.03 eV, or 2% of HSE06's gap. From the vacuum, the 3 functionals' (0/-1) levels span 0.10 eV, or 6% of HSE06's gap.", "states": [{"charge": 1, "method": "HSE06", "net_spin_μB": 0, "structure": "One I lies 0.48 Å outwards from a site of S, with 3 Mo at 2.75 Å.", "Bader_charges_e": ["I -0.13"], "one_electron_levels_in_the_gap_eV": {"HSE06": [], "r²SCAN+rVV10 with spin–orbit coupling": []}, "charge_correction_eV": 0.78, "nearest_atoms": ["I 0.00 0.00 2.09", "Mo -1.66 0.96 0.13", "Mo 0.00 -1.92 0.13", "Mo 1.66 0.96 0.13", "S 0.00 0.00 -1.31", "S -1.65 2.86 1.60", "S 1.65 2.86 1.59", "S -3.30 0.00 1.60", "S -1.65 -2.85 1.59", "S 1.65 -2.85 1.59", "S 3.30 0.00 1.59"]}, {"charge": 0, "method": "HSE06", "net_spin_μB": 1, "structure": "One I lies 0.60 Å outwards and 0.09 Å sideways from a site of S, with 3 Mo at 2.79 (×2) and 2.99 Å.", "largest_moments_μB": ["Mo 0.66", "Mo 0.15", "Mo 0.13", "I 0.12", "Mo -0.07", "Mo -0.06"], "Bader_charges_e": ["I -0.22"], "one_electron_levels_in_the_gap_eV": {"HSE06": ["0.94: up, filled, 63% on Mo, 22% on S, 15% on I"], "r²SCAN+rVV10 with spin–orbit coupling": ["1.04: filled"]}, "nearest_atoms": ["I 0.00 0.00 2.20", "Mo 0.07 -1.88 0.13", "Mo -1.59 1.00 0.13", "Mo 1.76 1.02 0.01", "S 0.07 0.04 -1.33", "S 1.72 2.87 1.55", "S 3.34 0.05 1.55", "S -3.22 0.04 1.59", "S -1.58 -2.81 1.60", "S -1.57 2.90 1.59", "S 1.73 -2.81 1.59"]}, {"charge": -1, "method": "HSE06", "net_spin_μB": 2, "structure": "One I lies 0.65 Å outwards from a site of S, with 3 Mo at 2.92 Å.", "largest_moments_μB": ["Mo 0.62", "Mo 0.62", "Mo 0.62", "I 0.19", "Mo -0.12", "Mo -0.11", "Mo -0.11"], "Bader_charges_e": ["I -0.30"], "one_electron_levels_in_the_gap_eV": {"HSE06": ["1.16 (×2): up, filled, 66% on Mo, 21% on S, 13% on I", "0.12: down, filled, 60% on Mo, 40% on S"], "r²SCAN+rVV10 with spin–orbit coupling": ["1.11 (×2): filled"]}, "charge_correction_eV": 0.7, "nearest_atoms": ["I 0.00 0.00 2.23", "Mo 0.00 -1.96 0.06", "Mo 1.70 0.98 0.06", "Mo -1.70 0.98 0.06", "S 0.00 0.00 -1.34", "S -1.64 -2.84 1.57", "S 1.64 -2.84 1.57", "S 1.64 2.84 1.57", "S -1.64 2.84 1.57", "S 3.28 0.00 1.57", "S -3.29 0.00 1.57"], "next_states_found": [{"higher_by_eV": {"HSE06": 0.11}, "net_spin_μB": 0, "structure": "One I lies 0.66 Å outwards and 0.11 Å sideways from a site of S, with 3 Mo at 2.88 (×2) and 3.04 Å. Its moments are opposed (a broken-symmetry state), so this isn't a true gap between multiplets."}]}], "run_times": ["r²SCAN+rVV10 single point in our DFT code (48 atoms): 21 s on 4 vCPUs (Intel Xeon).", "r²SCAN+rVV10 rough relaxations of the search, up to eight in turn, in our DFT code, 17 runs (48 atoms): 38 to 11,371 s each on 4 vCPUs (AMD EPYC 9755).", "relaxations with a learned potential, and not DFT (48 atoms): 2 s on one shared H100.", "r²SCAN+rVV10 single point in our DFT code, 5 runs (108 atoms): 36 to 196 s each on 16 vCPUs (AMD EPYC 9755, Intel Xeon).", "r²SCAN+rVV10 relaxation in our DFT code, 7 runs (108 atoms): 57 to 332 s each on 16 vCPUs (AMD EPYC 9755, Intel Xeon 6975P-C).", "HSE06 single point in our DFT code (108 atoms): 9 s on one H200.", "HSE06 relaxation in our DFT code, 7 runs (108 atoms): 13 to 37 s each on one H100.", "HSE06 search for a lower electronic state in our DFT code, 3 runs (108 atoms): 32 to 38 s each on one H100.", "r²SCAN+rVV10 search for a lower electronic state in our DFT code, 3 runs (108 atoms): 380 to 537 s each on 16 vCPUs (AMD EPYC 9755, Intel Xeon 6975P-C).", "screened hybrid single point in our DFT code (108 atoms): 485 s on 16 vCPUs (AMD EPYC).", "screened hybrid single point with a search for a lower electronic state in our DFT code, 3 runs (108 atoms): 31 to 93 s each on one H100.", "rev-vdW-DF2 single point in our DFT code (108 atoms): 69 s on 16 vCPUs (Intel Xeon).", "rev-vdW-DF2 relaxation with a search for a lower electronic state in our DFT code, 3 runs (108 atoms): 94 to 398 s each on 16 vCPUs (AMD EPYC 9755).", "r²SCAN+rVV10 spin–orbit single point in our DFT code (108 atoms): 188 s on 32 vCPUs (Intel Xeon).", "r²SCAN+rVV10 spin–orbit single point with a search for a lower electronic state in our DFT code, 3 runs (108 atoms): 16 to 37 s each on one H100."]}